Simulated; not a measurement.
{"material": "A free film of rutile (P4₂/mnm) GeO2 with (110) faces, 4 layers of cations thick, in a 2×1 cell, at its crystal's own lattice, with 1 × (O replaced by 2 Cl) on each face of the cell", "series": ["A free film of rutile (P4₂/mnm) GeO2 with (110) faces, 4 layers of cations thick, in a 2×1 cell, at its crystal's own lattice, with both faces ended alike. What changes is the ending.", "A free film of a compound in the phase rutile (P4₂/mnm) with (110) faces, 4 layers of cations thick, in a 2×1 cell, at its crystal's own lattice, with 1 × (O replaced by 2 Cl) on each face of the cell. What changes is the compound."], "method": "Plane-wave PAW DFT in VASP 6.6.1, with static nuclei and a 600 eV cutoff, on a neutral periodic film of Ge16O30Cl4 with 14 Å of vacuum and a dipole correction. It was cut from the crystal's r²SCAN+rVV10 structure (indexed on a cell of 4.404, 4.404 and 2.875 Å at 90.0°, 90.0° and 90.0°), with a face of 5.749 × 6.228 Å at 90.0°. Energies are on a 3×3 k-mesh. Levels are on a 3×4 one with Γ, which can miss a band's edge, and so are HSE06's energies, as differences from r²SCAN+rVV10's. One-shot HSE06 is HSE06's energy and levels on r²SCAN+rVV10's orbitals, without self-consistency. There is no vibrational energy, substrate or electrode. The learned potential PET-MAD, with an electrostatic term of ours, relaxed 429 arrangements of a face on 1 cut of the crystal, with the inside held, and then 30 whole films. It also relaxed 1 start made from the forms that like films take at another thickness or strain, in a smaller cell or in a like compound. With steps from PET-MAD, r²SCAN+rVV10 relaxed 1 structure. No larger cell was searched, and no other phase unless this film or a like one fell into it. Its cations were cut only as they can be in the face's smallest cell. Every atom was free, with no symmetry. The other functionals' values are single points on that structure and on its crystal's. By our own marks, a film keeps its phase if at most a twentieth of its middle layers' bonds break, as few are new, and as vectors they lie within 0.35 Å of the crystal's on average. A bond that moves by over 1.2 Å counts as broken.", "known_errors": ["We have no measured energy for this sort of ending.", "The crystals' ionisation energies in HSE06, one-shot or self-consistent, against 9 from photoemission on oxides and GaN: 7% off on average (our mark is 10%), and 3 are too large in size; the changes between them are 71% off (mark 50%), and 24 of 27 go the right way. This missed our marks.", "A search with twice the effort, from another seed, found a lower form, by over 0.02 J/m², in 3 of 34 films with an ending or moved ions that keep their phase. The largest gain was 0.09 J/m², or 8% of their mean surface energy.", "The records give the forms so found, but a film with no such start may have missed as much.", "In PBEsol, Quantum ESPRESSO's energies for each area differ from VASP's by 1.1% on average, in 82 of our bare films.", "On average over the 15 of our bare GeO2 films that had both, one-shot HSE06 differs from self-consistent HSE06 by 0.5% in the energy for each area, +0.01 eV (+0.1%) in the ionisation energy and -0.02 eV (-0.6%) in the gap."], "thickness_at_the_crystal's_density_nm": 1.25, "r²SCAN+rVV10_phase": "Of the 60 bonds that its middle has as cut, it has broken 0, and it has made 0 new. As vectors they lie 0.05 Å from the crystal's. The coordination there is 5.9. So it keeps its phase.", "energies": {"about": "The film's energy over that of its crystal and the gases, for the area of its two faces, so it's their mean. The cell takes up 4 HCl and gives off 2 H2O, as free molecules at 0 K.", "surface_energy_J_per_m2": {"r²SCAN+rVV10": 0.83, "r²SCAN": 0.681, "PBEsol": 0.538, "LDA": 0.673, "one-shot HSE06": 0.6, "spread_as_percent_of_the_main_value": 35}, "the_compound's_usual_phase": "rutile (P4₂/mnm)", "the_film's_energy_over_that_phase's_crystal_and_the_gases_meV_per_cation": {"r²SCAN+rVV10": 231.9, "r²SCAN": 190.2, "PBEsol": 150.4, "LDA": 188.1, "one-shot HSE06": 167.5}, "coverage": "2.79 × (O replaced by 2 Cl) per nm²", "energy_of_the_change_from_the_bare_film_eV": {"for": "each (O replaced by 2 Cl)", "r²SCAN+rVV10": -1.325, "r²SCAN": -1.065, "PBEsol": -1.03, "LDA": -1.347, "one-shot HSE06": -0.955, "methods_agree_on_the_sign": "yes"}}, "r²SCAN+rVV10_stress": {"about": "The film's stress beyond its crystal's, as the mean of its two faces. It's positive where a face would shrink, and x is along the cell's first axis.", "surface_stress_N_per_m": {"xx": 0.71, "yy": -1.21, "xy": 0.0}}, "levels_eV": {"the_top's_vacuum_over_the_bottom's": {"r²SCAN+rVV10": 0.0, "r²SCAN": 0.0, "PBEsol": 0.0, "LDA": 0.0}, "about_the_edges": "Against the vacuum beside each face. The film's own edges are its last filled and first empty levels, wherever in the film they lie. The crystal's edges are those of the bulk, placed by the mean potential at the middle layers' cations, so they leave out surface states and confinement.", "the_film's_own_edges": {"r²SCAN+rVV10": {"top": {"ionisation_energy": 8.1, "electron_affinity": 5.73}, "bottom": {"ionisation_energy": 8.1, "electron_affinity": 5.73}, "gap": 2.37}, "one-shot HSE06": {"top": {"ionisation_energy": 8.87, "electron_affinity": 5.43}, "bottom": {"ionisation_energy": 8.86, "electron_affinity": 5.43}, "gap": 3.44}}, "the_crystal's_edges": {"r²SCAN+rVV10": {"top": {"ionisation_energy": 8.44, "electron_affinity": 5.97}, "bottom": {"ionisation_energy": 8.43, "electron_affinity": 5.97}, "gap": 2.46}, "one-shot HSE06": {"top": {"ionisation_energy": 9.33, "electron_affinity": 5.65}, "bottom": {"ionisation_energy": 9.33, "electron_affinity": 5.65}, "gap": 3.68}}, "change_in_the_crystal's_ionisation_energy_from_the_bare_film_as_the_faces'_mean": {"r²SCAN+rVV10": -0.1, "one-shot HSE06": -0.1, "methods_agree_on_the_sign": "yes"}}, "r²SCAN+rVV10_structure": {"about": "Coordinations are Hoppe's effective ones, with their weighted bond lengths. An anion's charge is Bader's, with its hydrogens'. A face's anions are those down to 1.2 Å under its outer layer of cations.", "space_group_within_0.05_A": "Pmma", "its_cut_leaves_two_like_faces": true, "the_crystal": {"coordination": 6.0, "bond_A": 1.887, "bader_charge_e": 2.6, "anions": ["8 O on 3 cations at 1.89 Å, -1.30 e"]}, "layers_of_cations_from_the_top": {"coordination": [5.5, 5.9, 5.9, 5.5], "bond_A": [1.931, 1.887, 1.887, 1.931], "bader_charge_e": [2.48, 2.59, 2.59, 2.47]}, "spacings_between_them_A": [3.164, 3.121, 3.165], "their_changes_from_the_crystal's_percent": [1.6, 0.2, 1.6], "each_face's_anions_and_any_foreign_ones_inside": {"top": ["1 Cl on 1 cation at 2.17 Å, -0.54 e", "1 Cl on 2 cations at 2.33 Å, -0.50 e", "1 O on 2 cations at 1.78 Å, -1.20 e", "5 O on 3 cations at 1.90 Å, -1.27 e"], "bottom": ["1 Cl on 1 cation at 2.17 Å, -0.54 e", "1 Cl on 2 cations at 2.33 Å, -0.50 e", "1 O on 2 cations at 1.78 Å, -1.20 e", "5 O on 3 cations at 1.90 Å, -1.27 e"]}, "cell_A": [[5.749, 0.0, 0.0], [0.0, 6.228, 0.0], [0.0, 0.0, 28.2]], "fractional_positions": {"Cl": "0.4966 0.4995 0.7515; 0.9969 0.0001 0.7318; 0.9970 0.5009 0.2682; 0.4967 0.0018 0.2485", "O": "0.4968 0.0000 0.7085; 0.7546 0.6904 0.6681; 0.2392 0.6904 0.6680; 0.7546 0.3095 0.6680; 0.2392 0.3095 0.6680; 0.9968 0.9998 0.6275; 0.4969 0.9998 0.6223; 0.4968 0.5003 0.5986; 0.9967 0.5004 0.5957; 0.2452 0.1943 0.5560; 0.7483 0.1943 0.5560; 0.2452 0.8061 0.5559; 0.7483 0.8061 0.5559; 0.9967 0.5001 0.5119; 0.4967 0.5001 0.5112; 0.4967 0.0007 0.4889; 0.9967 0.0007 0.4882; 0.7484 0.6947 0.4442; 0.2452 0.6947 0.4442; 0.7484 0.3065 0.4441; 0.2452 0.3065 0.4441; 0.9968 0.0004 0.4043; 0.4968 0.0006 0.4014; 0.4970 0.5012 0.3778; 0.9969 0.5012 0.3725; 0.2393 0.1915 0.3321; 0.7547 0.1915 0.3321; 0.2393 0.8105 0.3320; 0.7546 0.8106 0.3320; 0.4969 0.5010 0.2916", "Ge": "0.4970 0.5000 0.6747; 0.7367 0.0000 0.6685; 0.2571 0.0000 0.6684; 0.9970 0.5000 0.6587; 0.4968 0.0003 0.5567; 0.9968 0.0002 0.5557; 0.2515 0.5002 0.5545; 0.7419 0.5002 0.5545; 0.2515 0.0005 0.4455; 0.7418 0.0005 0.4455; 0.9969 0.5005 0.4444; 0.4969 0.5006 0.4434; 0.9971 0.0008 0.3414; 0.2572 0.5009 0.3316; 0.7368 0.5009 0.3316; 0.4971 0.0010 0.3253"}}, "run_times": ["a crystal's r²SCAN+rVV10 relaxation in VASP, with steps from PET-MAD (6 atoms): 347 s on 16 vCPUs (AMD EPYC).", "a search of the faces with the learned potential PET-MAD, 5 runs (24 to 50 atoms): 70 to 212 s each on 16 vCPUs (AMD EPYC, Intel Xeon).", "a film's r²SCAN+rVV10 relaxation in VASP, with steps from PET-MAD, 2 runs (24 to 50 atoms): 463 to 1,463 s each on 16 vCPUs (AMD EPYC).", "relaxations with the learned potential PET-MAD, 2 runs (50 atoms): 51 to 58 s each on 8 vCPUs (Intel Xeon).", "a film's single points in VASP, in r²SCAN+rVV10, r²SCAN, PBEsol and the LDA, with Bader's charges by critic2, 2 runs (24 to 50 atoms): 715 to 1,364 s each on 16 vCPUs (AMD EPYC, Intel Xeon).", "a film's one-shot HSE06 single point in VASP, after one in r²SCAN+rVV10 (50 atoms): 1,201 s on 32 vCPUs (Intel Xeon).", "a crystal's single points in VASP, in r²SCAN+rVV10, r²SCAN, PBEsol and the LDA, with Bader's charges by critic2, 2 runs (6 to 12 atoms): 170 to 456 s each on 8 vCPUs (AMD EPYC, Intel Xeon).", "a crystal's one-shot HSE06 single point in VASP, after one in r²SCAN+rVV10, 3 runs (6 to 12 atoms): 287 to 627 s each on 16 vCPUs (AMD EPYC, Intel Xeon).", "a crystal's single points in VASP, in r²SCAN+rVV10, r²SCAN, PBEsol and the LDA, with Bader's charges by critic2 (6 atoms): 267 s on 16 vCPUs (AMD EPYC).", "a film's one-shot HSE06 single point in VASP, after one in r²SCAN+rVV10 (24 atoms): 902 s on 16 vCPUs (AMD EPYC).", "a molecule's r²SCAN+rVV10 relaxation in VASP, and its single points in the other functionals, 2 runs (2 to 3 atoms): 239 to 457 s each on 16 vCPUs (AMD EPYC)."]}